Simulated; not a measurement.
{"formula": "Ca5V3O12Cl", "space_group": "P6_3/m", "property": "elastic stiffness", "method": {"name": "r²SCAN, from the stresses under strains of about 1% with the atoms relaxed, at 0 K", "program": "dft", "known_error": "In our tests of r²SCAN on semiconductors and insulators without moments, the bulk modulus was typically 6% from the measured one (167 crystals), and the shear modulus 4%, mostly too high (57)."}, "notes": ["The constants are the independent ones, in Voigt's notation, with x along a and y in the plane of a and b.", "The first three moduli are a polycrystal's, as Hill's means of Reuss's and Voigt's bounds, and they give the sound speeds and the Debye temperature. The hydrostatic bulk modulus is a single crystal's, in the limit of zero pressure. The minimum conductivity is Cahill's estimate of what vibrations alone would carry in the same solid fully disordered, at high temperature, and isn't the crystal's.", "An elastically stable crystal can still have unstable vibrations.", "The remaining notes are on the crystal's structure and ground state.", "In our tests on thirteen oxides of pentavalent V, the gap in r²SCAN was from 13% narrower than the measured one to 30% wider, and more often wider."], "values": {"bulk_modulus_GPa": 73.6, "shear_modulus_GPa": 34.7, "young_modulus_GPa": 90.0, "poisson_ratio": 0.3, "elastically_stable": true, "elastic_constants_GPa": {"C11": 108, "C12": 40.6, "C13": 56.8, "C33": 155, "C44": 34.1}, "density_g_per_cm3": 3.22, "hydrostatic_bulk_modulus_GPa": 71.7, "bulk_modulus_bounds_GPa": [71.7, 75.5], "shear_modulus_bounds_GPa": [34.5, 34.9], "universal_anisotropy_index": 0.11, "bulk_over_shear_modulus": 2.12, "young_moduli_along_x_y_z_GPa": [83.1, 83.1, 111], "linear_compressibilities_along_x_y_z_per_TPa": [5.9, 5.9, 2.13], "longitudinal_sound_speed_km_per_s": 6.1, "transverse_sound_speed_km_per_s": 3.28, "mean_sound_speed_km_per_s": 3.67, "debye_temperature_K": 450, "minimum_lattice_thermal_conductivity_W_per_m_K": 1.2}, "structure": {"cell": {"a": 10.186, "c": 6.669}, "sites": [["Ca", "4f", "1/3", "2/3", 0.0043], ["Ca", "6h", 0.2689, 0.0354, 0.25], ["V", "6h", 0.416, 0.3847, 0.25], ["O", "6h", 0.1551, 0.6392, 0.25], ["O", "6h", 0.5314, 0.1432, 0.25], ["O", "12i", 0.0856, 0.3513, 0.5484], ["Cl", "2b", 0, 0, 0]], "relaxed_in": "r²SCAN", "starting_structure": "a calculated one from the Materials Project"}, "ground_state": {"method": "r²SCAN", "program": "dft", "energy_above_hull_meV_per_atom": 0, "magnetic_order": "none"}, "run_times": {"this_property": ["r²SCAN relaxation in a fixed cell for the elastic constants, 5 runs (42 atoms, 45 k-points): from 17 s (4 steps) to 54 s (5 steps) on 16 vCPUs (AMD EPYC), summing to 2.8 min."]}}